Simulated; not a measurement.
{"formula": "Ce7Ni3", "space_group": "P6_3mc", "property": "altermagnetism and spin splitting", "method": {"name": "r²SCAN", "program": "dft", "known_error": "Its classing of a given order agreed with a second analysis for all 137 antiferromagnets in our tests, and r²SCAN overstated the largest splitting by 40% in the one metal that we set against photoemission (Yang et al., arXiv:2405.12575)."}, "notes": ["The remaining notes are on the crystal's structure and ground state.", "r²SCAN leaves the 4f electron of trivalent Ce at the Fermi level, which can make an insulator a metal. A partly filled 4f shell has several states in r²SCAN, and a calculation can end in one that is up to 0.1 eV per atom above the lowest.", "r²SCAN can give a metal moments that are too large, or that the real one lacks, and can choose the wrong order."], "caution": "Some of these results are doubtful; see the notes after them.", "values": {"is_altermagnet": true, "largest_spin_moment_within_a_sphere_μB": 0.9, "wave_type": "g", "mean_splitting_in_the_top_1_eV_of_filled_states_eV": 0.012, "mean_splitting_in_the_bottom_1_eV_of_empty_states_eV": 0.005, "largest_splitting_in_those_filled_states_eV": 0.152, "largest_spin_polarisation_of_a_current_percent": 0, "is_clearly_below_other_sorts_of_order": false}, "structure": {"cell": {"a": 9.641, "c": 6.128}, "sites": [["Ce", "2b", "1/3", "2/3", 0], ["Ce", "6c", 0.1269, 0.8731, 0.2053], ["Ce", "6c", 0.4585, 0.5415, 0.4918], ["Ni", "6c", 0.1865, 0.8135, 0.7433]], "relaxed_in": "r²SCAN", "starting_structure": "a calculated one from the Materials Project"}, "ground_state": {"method": "r²SCAN", "program": "dft", "energy_above_hull_meV_per_atom": 96, "magnetic_order": "antiferromagnetic", "kind_of_order_is_decided_in_this_method": false}, "notes_on_the_results": {"notes": ["Those differ slightly, which adds to the error of any difference between the runs, and can by itself fail a check.", "In the calculated order, spins are opposed in all of the Ce3–Ce3 pairs at 3.36 Å and in all of the Ce1–Ce3 pairs at 3.48 Å. An element's sites are numbered as they come in the structure. The real crystal's pattern can be another.", "It is an altermagnet, of g-wave type. No translation or inversion takes one spin's atoms to the other's, but a sixfold screw rotation does. So the two spins' bands are split, with a sign that changes across four surfaces through Γ. Of the orders that were searched, the best that isn't an altermagnet lies within 4 meV per Ce of it, which is too close to rank. An order that alternates from cell to cell is no altermagnet. For each of the 3 distinct ways to double the cell, the one that is most like this order was also run, with no atom moved from this order's own relaxed structure. The one that alternates across the (100) planes couldn't be compared, since a run failed or didn't keep the moments. So the altermagnet isn't ranked against other sorts of order.", "The splittings leave out spin–orbit coupling, and are between each band and the same band of the other spin at its k-point. A mean splitting is over a mesh of 251 k-points that is skewed to keep off the planes where symmetry allows no splitting. The largest splitting found in the top 1 eV of the filled states is 0.15 eV, between −1.02 and −0.87 eV from the Fermi level, at a point near k = (0.27, 0, 0.35). Bands are paired in order of energy, which understates a splitting where they cross. By its symmetry, a current is unpolarised in every direction. Here k is in the reciprocal axes of the conventional cell.", "The remaining notes are on the crystal's structure and ground state.", "The magnetic order is undecided, since the lowest states are too close to rank with confidence."]}, "run_times": {"this_property": ["r²SCAN single point with band energies (20 atoms, 200 k-points, bands at 125 k-points, spin-polarised): 5.2 min on 16 vCPUs (Intel Xeon).", "r²SCAN single point, 2 runs (spin-polarised): 70 s (20 atoms, 96 k-points) and 3.6 min (40 atoms, 48 k-points) on 16 vCPUs (AMD EPYC).", "r²SCAN single point, with its SCF unconverged, 2 runs (40 atoms, 48 k-points, spin-polarised): 80 min to 2.3 h each on 16 vCPUs (Intel Xeon).", "r²SCAN single point, out of memory (40 atoms, 48 k-points, spin-polarised): 1 s on 16 vCPUs (AMD EPYC).", "r²SCAN single point (40 atoms, 48 k-points, spin-polarised): 94 min on 16 vCPUs (Intel Xeon).", "Together these used 86 vCPU-hours."]}}